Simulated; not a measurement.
{"formula": "BaMg5Bi4", "space_group": "P-3m1", "property": "point defect", "of": {"defect": "interstitial Mg"}, "method": {"name": "HSE06 supercell at one k-point, with the atoms held where r²SCAN+rVV10 left them after a search in PBEsol, and corrected for its size", "program": "VASP 6.6.1, with our DFT code for the band gap and the permittivities, and pydefect 0.10.1 for the correction"}, "notes": ["Charges from +2 to 0 were calculated, in a supercell of 60 atoms whose images lie 9.5 Å apart. There, at one mean-value k-point, away from Γ, VASP relaxed six defect structures with PBEsol, and then, with r²SCAN+rVV10, the best at each charge that the defect held. A relaxation stops, often at its first step in the second functional, once it is predicted to gain under 4 meV more in the first or 8 meV in the second, and that gain is counted. One that runs out of steps may have up to 50 meV left. The size correction (after Kumagai and Oba) uses a static permittivity of 23 to 24 by axis.", "Only its likeliest places were calculated, so a lower one may have been missed. Only the nearest neighbours are listed, so longer bonds may be left out.", "A shallow level's depth isn't the hybrid's own, since the model takes its mass and permittivity from the study in r²SCAN.", "The remaining notes are on the crystal's structure and ground state.", "Without spin–orbit coupling, the gap in r²SCAN+rVV10 of a compound of Pb, Bi or Po can be far wider than the real one, as it is in PbTe and Bi₂Te₃.", "With spin–orbit coupling a gap in r²SCAN+rVV10 is usually too narrow, so it needn't be nearer the real one than the gap without."], "caution": "Some of these results are doubtful; see the notes after them.", "structure": {"cell": {"a": 4.756, "c": 15.643}, "sites": [["Ba", "1a", 0, 0, 0], ["Mg", "1b", 0, 0, 0.5], ["Mg", "2d", "1/3", "2/3", 0.2048], ["Mg", "2d", "1/3", "2/3", 0.67], ["Bi", "2d", "1/3", "2/3", 0.3962], ["Bi", "2d", "1/3", "2/3", 0.8581]], "relaxed_in": "r²SCAN+rVV10", "starting_structure": "a calculated one, made by putting other elements into a structure from the Materials Project or the Crystallography Open Database and relaxing it with the learned potential PET-OMat"}, "values": {"host_band_gap_eV": 0.59, "stable_charges": [2, 1, 0], "further_charges_may_be_stable": true, "transition_levels": [{"charges": "+2/+1", "above_valence_band_eV": 0.56, "below_conduction_band_eV": 0.03, "kind": "shallow donor"}, {"charges": "+1/0", "above_valence_band_eV": 0.59, "below_conduction_band_eV": 0.0, "kind": "shallow donor"}]}, "ground_state": {"method": "r²SCAN+rVV10", "program": "our DFT code", "energy_above_hull_meV_per_atom": 7, "magnetic_order": "none"}, "notes_on_the_results": {"notes": ["VASP then ran HSE06 on two of the defect's structures and on the perfect cell, with the atoms held. Those are the states that were stable in r²SCAN or might become so, and the hybrid hasn't tested any other charge. The valence-band top is the perfect cell's highest level, moved by r²SCAN's step from its k-point to the true top, and the gap of 0.6 eV is HSE06's by our DFT code. Spin–orbit coupling is left out, and may narrow that gap by up to about 1 eV.", "As the Fermi level rises through the gap, the defect's charge goes from +2 to +1, then 0. (+2/+1) is shallow: no deeper state of its electron was found, and a hydrogen-like model with a calculated band mass of 0.3 free-electron masses binds it by roughly 0.029 eV. (+1/0) is shallow: no deeper state of its electron was found, and a hydrogen-like model with a calculated band mass of 0.3 free-electron masses binds it by under 0.01 eV. No negative state was found to be stable in the gap.", "Counting from the valence-band top, the study from r²SCAN+rVV10's energies, in the same gap, has (+2/+1) shallow, about 0.029 eV from the conduction-band bottom by a hydrogen-like model; (+1/0) shallow, under 0.01 eV from the conduction-band bottom by a hydrogen-like model.", "At a charge of +2, it has 7 Mg at 3.07 to 3.78 Å, 6 Bi at 3.26 to 3.34 Å and 1 Ba at 4.25 Å.", "In HSE06 some of the charge is in a band at a charge of +1, so that state is left out.", "No run was made at a negative charge, since the search stops where PBEsol shows no level of the defect's own for more electrons, so such a state isn't ruled out.", "These further numbers aren't settled. A state at a charge of +1 isn't counted, since some of the charge is in a band. If it is counted, then by HSE06's own states, at +2 and +1, (+2/+1) lies 0.31 eV inside the conduction band. The energy of so spread an electron depends on the cell. At its one k-point, the perfect crystal's lowest empty level lies 0.58 eV above the conduction-band bottom, and the electron gains up to 0.07 eV by exchange with itself."], "on_the_method": {"known_error": "This sort of defect wasn't checked systematically, but donors' levels deeper than 0.1 eV were 0.3 eV from measured ones on average, and anion vacancies' 0.5 eV."}}, "run_times": {"this_property": ["Our DFT code, r²SCAN single point, 2 runs (10 atoms): 6 s (36 k-points) and 8 s (144 k-points) on 4 vCPUs (AMD EPYC).", "Our DFT code, r²SCAN single point with band energies (10 atoms, 98 k-points, bands at 76 k-points): 11 s on 16 vCPUs (AMD EPYC).", "Our DFT code, r²SCAN single point with band energies, 3 runs (10 atoms, 98 k-points): from 8 s (bands at 5 k-points) to 12 s (bands at 26 k-points) on 4 vCPUs (AMD EPYC), summing to 31 s.", "Our DFT code, HSE06 single point with band energies (10 atoms, 72 k-points, bands at 1 k-point): 69 s on 16 vCPUs (AMD EPYC).", "Our DFT code, r²SCAN single point with band energies (10 atoms, 72 k-points, bands at 4 k-points): 5 s on 4 vCPUs (AMD EPYC).", "Our DFT code, r²SCAN DFPT Γ-point phonons, permittivity and Born charges with their ground state (10 atoms, 144 k-points, 1,125-point k-mesh for the density and further k-points of its own for the field's response): 2.6 min on 16 vCPUs (AMD EPYC).", "pydefect, finite-size charge corrections, 7 runs: 2 s each on 4 vCPUs, summing to 14 s.", "Its runs, timed or not, include those on the perfect crystal, and the semilocal search for the defect's structures."]}}